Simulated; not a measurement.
{"material": "amorphous SiO₂/largely crystalline HfO₂ with an oxide layer of 75% Ga and 25% Sm", "family": "dipole layers between amorphous silica and largely crystalline hafnia", "design": {"dopant": "Ga", "codopant": "Sm", "share": 25}, "added_cations_1e14_per_cm2": {"Ga": 5.44, "Sm": 1.81}, "method": "Learned potentials made this structure. NEP89 quenched the two films, and PET-MAD relaxed them, and then, with every mass set to 25 u, melted the middle of the stack at 5000 K, held it at 3200 K for 4.5 ps, cooled it to 1400 K in 9 ps and then to 100 K, and relaxed it. r²SCAN in our DFT code at 500 eV (PAW, Γ point, dipole correction) then relaxed it for up to 12 steps, towards 0.12 eV/Å. Atoms tagged 0 stayed where the potentials put them, and those tagged 2 moved as one body. The undoped stacks' and crystalline oxides' values were calculated beforehand in our DFT code, with the same PAW files. A threshold shift is the vacuum step of a blank, which is the same stack with a layer of HfO₂, less this stack's. The learned potential is poor for open 4f shells, so it melted Y in place of Sm, and only the DFT relaxation tells the two apart. There Sm is trivalent, with its 4f electrons held in the core, so their levels are left out of the gap.", "check_against_measurements": "This method missed its check: for six elements, differences between mean shifts were 0.32 V off, where 0.25 was allowed and predicting no change gives 0.44. That supports a large change's direction, and not its size. The other quantities are unchecked. No measured shift was compared for Ga. No measured shift was compared for Sm.", "limits": "There is no silicon channel, gate metal or fixed charge, and the layer was put at the interface by hand. The potentials have no explicit long-range electrostatics. PET-MAD's energies favour large dipoles more than r²SCAN's do, so it probably exaggerates differences between layers. The slab's free faces can set its gap. The melt's height is fixed by an assumed volume for each oxide, which the added thickness mostly repeats.", "note": "This is one small glass. Its step scatters from glass to glass by 0.6 to 1.2 V, depending on the layer, so only the mean of many is a prediction. A state's shares are as our DFT code divides it among the atoms, and another division would give other shares.", "caution": "Some of these results are doubtful; see the notes after them.", "zero_of_the_shifts": "The blank only adds HfO₂ to HfO₂, which should shift nothing, yet its vacuum step lies 0.26 ± 0.05 V from that of the stack with no layer, for an unknown cause. So the zero of these shifts is unsure by about that much, and those from the blank were mostly more negative than the measured ones. This layer's mean shift is negative from the blank and positive from the stack with no layer, so the calculation doesn't show which way it moves a threshold.", "threshold_shift_of_all_cells_V": {"mean": -0.118, "standard_error": 0.086, "cells": 127, "mean_from_the_stack_with_no_layer": 0.145}, "r2SCAN": {"vacuum_step_hafnia_less_silica_eV": -2.355, "slab_gap_eV": 3.831, "highest_filled_state_shares": {"O": 0.95, "Si": 0.03, "Hf": 0.0, "Ga": 0.01, "Sm": 0.01}, "lowest_empty_state_shares": {"O": 0.39, "Si": 0.0, "Hf": 0.61, "Ga": 0.0, "Sm": 0.0}, "threshold_shift_V": 1.348, "largest_force_left_eV_per_angstrom": 0.096, "dopants": {"Ga": {"effective_coordination_number": 4.18, "oxygen_bond_angstrom": 1.876, "share_of_its_oxygens_on_Si": 0.48, "share_of_its_oxygens_on_Hf": 0.43}, "Sm": {"effective_coordination_number": 5.1, "oxygen_bond_angstrom": 2.342, "share_of_its_oxygens_on_Si": 0.64, "share_of_its_oxygens_on_Hf": 0.36}}, "Si_O_Si_bridges": 41, "oxygens_on_one_Si": 14, "O_O_bonds": 0}, "structure_from_the_learned_potentials": {"cell_angstrom": [10.5, 10.5, 29.0], "elements": "O Si O Si O O O O O O Si O Si O O O O Si O Si O O O Si O O Si O O O O Si Si Si O O Si O Si O O O O O O O Si Si Si O Si O Si Si O Si O O O O Si O Si Si O O O O O O Si O O Hf O O Hf Hf Hf Hf O Hf O O Hf O Hf Hf Hf Hf O Hf O O O Hf O O Hf Hf O O O O O O O O O O O Hf Hf O O O O O Hf O Hf Hf O Hf Hf O O O Hf O O O O O O O Hf O O O O O O O O O O O O O O Ga O O Ga Ga Ga Sm Sm Ga O O O Ga", "tags": "01110011101001001010010001100110000011100011000111010000011110111111101121121222211212222111122112211222212212121121222121121112222112111112121111111111111111111111", "positions_angstrom": [[3.092, 1.121, 7.682], [6.112, 8.654, 15.355], [5.399, 5.667, 9.766], [6.92, 0.17, 13.116], [2.183, 6.984, 5.891], [3.866, 6.94, 7.932], [1.921, 2.096, 9.782], [10.304, 8.122, 10.064], [4.17, 2.978, 10.894], [9.058, 6.115, 8.6], [0.899, 9.217, 10.595], [5.565, 9.463, 7.524], [1.804, 0.98, 8.648], [3.677, 6.817, 12.697], [3.583, 2.873, 5.868], [0.832, 9.074, 6.53], [7.129, 2.218, 10.412], [8.568, 6.41, 7.09], [1.7, 10.038, 9.455], [7.041, 9.083, 8.085], [3.903, 4.361, 8.165], [10.255, 8.942, 13.842], [1.005, 6.893, 8.203], [4.42, 4.039, 6.651], [9.868, 6.897, 6.2], [6.472, 9.567, 12.022], [10.086, 10.404, 13.122], [9.535, 0.22, 5.521], [8.294, 2.97, 8.151], [0.299, 5.526, 10.425], [6.488, 9.943, 14.508], [8.001, 0.454, 6.054], [0.483, 0.132, 6.256], [3.167, 1.306, 6.077], [6.786, 10.088, 5.316], [8.024, 4.979, 6.467], [3.32, 7.407, 11.224], [6.028, 4.523, 12.215], [6.493, 5.462, 10.933], [7.524, 7.674, 7.332], [7.779, 2.079, 5.876], [0.487, 0.898, 7.703], [7.006, 8.834, 9.651], [6.791, 6.962, 11.517], [7.997, 10.326, 7.583], [5.934, 3.531, 6.858], [3.774, 6.914, 6.287], [8.219, 3.22, 9.791], [2.675, 2.476, 11.186], [0.106, 10.206, 11.591], [7.532, 3.424, 6.799], [4.605, 8.266, 10.71], [3.947, 5.738, 9.038], [5.308, 9.598, 5.927], [4.627, 8.132, 5.576], [0.841, 7.464, 6.679], [4.285, 0.281, 5.509], [2.894, 1.638, 15.526], [6.098, 1.54, 12.998], [2.792, 1.267, 12.246], [0.104, 4.181, 11.332], [4.343, 5.45, 5.823], [10.396, 6.647, 9.365], [6.208, 8.398, 10.975], [7.737, 4.721, 10.255], [1.876, 7.315, 14.509], [2.947, 6.176, 10.229], [2.042, 8.379, 11.437], [1.647, 3.664, 11.715], [1.712, 0.873, 5.445], [0.435, 7.975, 14.921], [9.716, 3.117, 10.459], [3.688, 3.118, 21.677], [6.339, 8.28, 18.275], [5.126, 1.754, 19.451], [8.888, 8.364, 23.632], [1.353, 8.656, 18.215], [10.185, 3.113, 23.26], [2.274, 8.366, 22.159], [4.937, 3.114, 23.261], [6.409, 10.114, 21.869], [6.634, 1.25, 18.104], [5.835, 10.109, 18.975], [8.937, 6.613, 21.674], [9.056, 9.95, 19.48], [8.888, 1.366, 23.631], [10.185, 6.613, 23.259], [10.186, 10.113, 23.26], [7.522, 1.364, 22.156], [1.095, 4.76, 18.192], [2.499, 8.536, 19.97], [3.784, 3.14, 19.63], [5.207, 9.124, 16.62], [8.937, 10.113, 21.674], [3.639, 8.367, 23.635], [6.131, 4.879, 17.645], [7.973, 10.121, 17.863], [3.639, 4.87, 23.636], [2.273, 4.867, 22.16], [3.758, 6.538, 19.406], [10.038, 6.6, 14.868], [0.829, 4.864, 23.682], [3.639, 1.367, 23.634], [8.888, 4.865, 23.632], [1.16, 6.616, 21.871], [0.375, 0.012, 18.686], [8.939, 3.114, 21.673], [6.082, 8.363, 23.68], [4.917, 8.16, 19.763], [6.41, 3.113, 21.871], [8.15, 1.354, 19.933], [4.936, 10.113, 23.261], [8.565, 6.374, 16.191], [10.213, 8.157, 19.276], [6.081, 1.364, 23.682], [0.531, 8.589, 16.397], [1.159, 3.114, 21.872], [1.16, 10.116, 21.872], [7.523, 4.864, 22.156], [1.459, 4.424, 16.176], [2.272, 1.365, 22.16], [9.041, 6.467, 19.538], [7.761, 8.322, 19.967], [7.522, 8.364, 22.157], [3.992, 10.115, 19.639], [2.457, 4.834, 19.964], [2.927, 10.199, 17.824], [3.688, 10.115, 21.676], [4.936, 6.613, 23.26], [6.409, 6.613, 21.869], [3.688, 6.617, 21.676], [7.107, 5.168, 15.736], [9.916, 5.824, 17.596], [0.83, 8.364, 23.684], [4.954, 4.731, 19.343], [2.529, 1.332, 20.04], [8.894, 3.284, 19.562], [2.596, 2.957, 17.97], [7.731, 4.889, 20.078], [0.83, 1.363, 23.684], [2.13, 6.671, 18.143], [6.081, 4.863, 23.682], [7.575, 6.512, 18.077], [7.441, 8.025, 16.028], [0.507, 0.926, 13.944], [10.111, 4.595, 12.793], [5.073, 6.679, 17.785], [5.214, 7.493, 14.612], [0.054, 2.82, 18.453], [4.748, 4.209, 16.419], [7.419, 3.217, 18.068], [3.998, 0.198, 16.244], [3.325, 4.256, 14.231], [8.532, 0.35, 13.111], [1.397, 1.526, 18.522], [2.324, 0.882, 13.926], [3.489, 8.083, 14.062], [1.29, 5.09, 14.032], [5.235, 5.178, 14.24], [5.805, 2.64, 11.586], [3.321, 9.832, 14.581], [5.416, 1.286, 16.634], [10.275, 4.893, 19.846], [3.093, 3.442, 15.964]]}, "structure_after_r2SCAN": {"cell_angstrom": [10.5, 10.5, 29.0], "elements": "O Si O Si O O O O O O Si O Si O O O O Si O Si O O O Si O O Si O O O O Si Si Si O O Si O Si O O O O O O O Si Si Si O Si O Si Si O Si O O O O Si O Si Si O O O O O O Si O O Hf O O Hf Hf Hf Hf O Hf O O Hf O Hf Hf Hf Hf O Hf O O O Hf O O Hf Hf O O O O O O O O O O O Hf Hf O O O O O Hf O Hf Hf O Hf Hf O O O Hf O O O O O O O Hf O O O O O O O O O O O O O O Ga O O Ga Ga Ga Sm Sm Ga O O O Ga", "tags": "01110011101001001010010001100110000011100011000111010000011110111111101121121222211212222111122112211222212212121121222121121112222112111112121111111111111111111111", "positions_angstrom": [[3.092, 1.121, 7.682], [5.931, 8.764, 15.318], [5.404, 5.696, 9.746], [6.792, 0.219, 13.077], [2.183, 6.984, 5.891], [3.866, 6.94, 7.932], [1.871, 2.114, 9.77], [10.291, 8.117, 10.055], [4.03, 3.078, 10.946], [9.058, 6.115, 8.6], [0.866, 9.23, 10.584], [5.565, 9.463, 7.524], [1.804, 0.98, 8.648], [3.525, 6.794, 12.721], [3.583, 2.873, 5.868], [0.832, 9.074, 6.53], [6.992, 2.258, 10.338], [8.568, 6.41, 7.09], [1.699, 10.043, 9.464], [7.041, 9.083, 8.085], [3.903, 4.361, 8.165], [10.095, 8.973, 13.792], [1.005, 6.893, 8.203], [4.42, 4.039, 6.651], [9.868, 6.897, 6.2], [6.35, 9.575, 12.025], [9.953, 10.431, 13.062], [9.535, 0.22, 5.521], [8.294, 2.97, 8.151], [0.267, 5.506, 10.418], [6.326, 10.064, 14.496], [8.001, 0.454, 6.054], [0.483, 0.132, 6.256], [3.167, 1.306, 6.077], [6.786, 10.088, 5.316], [8.024, 4.979, 6.467], [3.257, 7.388, 11.225], [5.968, 4.541, 12.168], [6.487, 5.485, 10.92], [7.524, 7.674, 7.332], [7.779, 2.079, 5.876], [0.487, 0.898, 7.703], [6.972, 8.839, 9.656], [6.765, 6.98, 11.525], [7.997, 10.326, 7.583], [5.934, 3.531, 6.858], [3.774, 6.914, 6.287], [8.146, 3.215, 9.771], [2.555, 2.506, 11.202], [0.041, 10.217, 11.56], [7.532, 3.424, 6.799], [4.556, 8.226, 10.73], [3.947, 5.738, 9.038], [5.308, 9.598, 5.927], [4.627, 8.132, 5.576], [0.841, 7.464, 6.679], [4.285, 0.281, 5.509], [2.612, 1.649, 15.567], [5.994, 1.595, 12.935], [2.683, 1.287, 12.251], [-0.038, 4.163, 11.301], [4.343, 5.45, 5.823], [10.392, 6.642, 9.359], [6.157, 8.402, 10.971], [7.728, 4.735, 10.247], [1.67, 7.366, 14.506], [2.93, 6.151, 10.227], [1.998, 8.387, 11.438], [1.481, 3.639, 11.761], [1.712, 0.873, 5.445], [0.211, 8.004, 14.898], [9.635, 3.065, 10.431], [3.328, 3.185, 21.689], [6.004, 8.358, 18.297], [4.802, 1.826, 19.497], [8.528, 8.431, 23.643], [1.039, 8.71, 18.21], [9.825, 3.18, 23.272], [1.914, 8.433, 22.171], [4.577, 3.181, 23.273], [6.049, 10.181, 21.881], [6.304, 1.312, 18.13], [5.482, 10.178, 18.985], [8.578, 6.68, 21.686], [8.728, 10.014, 19.491], [8.528, 1.433, 23.643], [9.825, 6.68, 23.271], [9.826, 10.18, 23.272], [7.162, 1.431, 22.168], [0.779, 4.831, 18.192], [2.148, 8.59, 19.997], [3.46, 3.209, 19.644], [5.01, 9.195, 16.592], [8.577, 10.18, 21.686], [3.279, 8.434, 23.647], [5.838, 4.966, 17.695], [7.639, 10.176, 17.891], [3.279, 4.937, 23.648], [1.913, 4.934, 22.172], [3.43, 6.607, 19.425], [9.789, 6.648, 14.866], [0.469, 4.931, 23.694], [3.279, 1.434, 23.646], [8.529, 4.932, 23.644], [0.8, 6.683, 21.883], [0.054, 0.077, 18.675], [8.579, 3.181, 21.685], [5.722, 8.43, 23.692], [4.582, 8.233, 19.796], [6.05, 3.18, 21.883], [7.823, 1.418, 19.949], [4.576, 10.18, 23.273], [8.294, 6.439, 16.181], [9.874, 8.228, 19.251], [5.721, 1.43, 23.694], [0.274, 8.62, 16.379], [0.8, 3.181, 21.884], [0.8, 10.183, 21.883], [7.163, 4.931, 22.168], [1.212, 4.467, 16.215], [1.912, 1.432, 22.172], [8.718, 6.544, 19.548], [7.428, 8.401, 19.995], [7.162, 8.431, 22.168], [3.645, 10.173, 19.654], [2.111, 4.889, 19.973], [2.659, 10.154, 17.822], [3.328, 10.182, 21.688], [4.576, 6.68, 23.272], [6.049, 6.68, 21.881], [3.328, 6.684, 21.688], [6.841, 5.22, 15.78], [9.607, 5.87, 17.614], [0.471, 8.431, 23.696], [4.621, 4.812, 19.386], [2.171, 1.39, 20.053], [8.552, 3.361, 19.576], [2.278, 2.972, 17.988], [7.377, 4.974, 20.074], [0.471, 1.43, 23.696], [1.82, 6.736, 18.156], [5.721, 4.93, 23.694], [7.283, 6.632, 18.064], [7.253, 8.105, 15.958], [0.337, 0.971, 13.898], [9.857, 4.584, 12.714], [4.754, 6.756, 17.818], [5.027, 7.612, 14.571], [-0.289, 2.902, 18.48], [4.463, 4.239, 16.53], [7.084, 3.276, 18.102], [3.725, 0.212, 16.247], [3.126, 4.194, 14.266], [8.402, 0.374, 13.039], [1.034, 1.611, 18.542], [2.147, 0.93, 13.915], [3.282, 8.125, 14.036], [1.07, 5.096, 13.985], [5.044, 5.204, 14.179], [5.692, 2.691, 11.528], [3.108, 9.87, 14.564], [5.095, 1.352, 16.665], [9.931, 4.967, 19.874], [2.844, 3.45, 16.008]]}, "notes_on_the_results": {"known_limit": "Where our DFT code holds a lanthanide's 4f shell in the core, it uses pslibrary's PAW files with an added f projector. That projector was set by agreement with VASP, so a repeat in VASP isn't wholly independent. "}, "run_times": ["melt and quench of 2 cells with the learned potential PET-MAD, 64 runs (164 atoms): 2,119 to 5,181 s each on 4 vCPUs (AMD EPYC, Intel Xeon).", "r²SCAN relaxation in our DFT code, 128 runs (164 atoms): 123 to 855 s each on 16 vCPUs (AMD EPYC, Intel Xeon).", "HSE06 single point in our DFT code, 4 runs (164 atoms): 440 to 937 s each on 16 vCPUs (AMD EPYC, Intel Xeon)."]}